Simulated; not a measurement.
{"formula": "Ge3SiO8", "space_group": "P3_221", "property": "band gap", "method": {"name": "HSE06, without phonons or spin–orbit coupling, but for the values that name the coupling", "program": "dft"}, "structure": {"cell": {"a": 9.944, "c": 5.6}, "sites": [["Ge", "3a", 0.2703, 0, "2/3"], ["Ge", "6c", 0.2274, 0.73, 0.0142], ["Si", "3a", 0.7774, 0, "2/3"], ["O", "6c", 0.0523, 0.7101, 0.109], ["O", "6c", 0.0579, 0.1987, 0.0944], ["O", "6c", 0.1476, 0.4494, 0.4339], ["O", "6c", 0.1943, 0.5485, 0.9233]], "relaxed_in": "r²SCAN", "starting_structure": "an ordered model of a disordered alloy, made by putting other elements into a structure from the Materials Project or the Crystallography Open Database and relaxing it with the learned potential PET-OMat"}, "values": {"band_gap_eV": 5.85, "gap_type": "indirect, but nearly direct", "valence_top_at": "K", "conduction_bottom_at": "Γ", "least_direct_gap_eV": 5.88, "least_direct_gap_at": "Γ", "band_gap_with_spin_orbit_eV": 5.85}, "ground_state": {"method": "r²SCAN", "program": "dft", "energy_above_hull_meV_per_atom": 51, "band_gap_eV": 4.61, "magnetic_order": "none"}, "notes_on_the_results": {"notes": ["Spin–orbit coupling doesn't change the gap in r²SCAN on this structure, and so is taken not to change HSE06's."], "on_the_method": {"known_error": "In our tests on crystals other than halides to which it gave 4 to 6 eV, HSE06 missed 14 measured band gaps by 0.4 eV on average, nearly always too narrow, and 28 edges of absorption by as much, either way."}}, "run_times": {"this_property": ["HSE06 single point with band energies (36 atoms, 16 k-points, bands at 2 k-points): 77 s on 16 vCPUs (AMD EPYC).", "r²SCAN+SOC single point with band energies (36 atoms, 36 k-points, with a search for the band edges over many further k-points): 1.7 min on 16 vCPUs (AMD EPYC).", "Together these used 47 vCPU-minutes.", "Of these, the runs added for a study of the band edges with spin–orbit coupling (methods run: r²SCAN+SOC) used 27 vCPU-minutes.", "A calculation may also rest on runs that weren't added for it."]}}